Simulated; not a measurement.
{"series": "Sharp joins of Cu and NiAl", "what_changes": "their faces or their orientation, and with those the strains of the match", "about": "These values are gathered from the members' own records, and the series may have further members that aren't given here. A pair of members is compared in the methods that have both. The methods disagree on it if two put it in opposite orders, each by more than any stated margin, and it's otherwise too close to tell if one is within that margin. Signs are counted likewise. A percentage is null where the mean size is within the margin. Agreement between methods doesn't show that they're right.", "quantities": [{"quantity": "the specific resistance at 300 K, in fΩ m²", "methods_and_checks": ["Landauer transmission at zero bias between perfect leads, by plane-wave DFT, with every method on one structure. The value is 1/G − (1/G₁ + 1/G₂)/2, where G₁ and G₂ are the ballistic conductances of the two leads alone. This method missed its lab check. On sharp joins of 27 pairs of elemental metals, the main method differed from the resistances measured in cold, mostly sputtered multilayers by a factor of 1.8 on average, with 16 too high, and several off by over threefold. A magnet counted by a quarter of the sum of its two spins' resistances. Without the 4 pairs that mix most in those samples the mean factor was 1.6. Where two pairs' measurements differ by over 75%, it ordered them rightly 83% of the time. Through a layer of h-BN it was many orders of magnitude under the one measurement, whose transferred sheet may not have been in clean contact. We found no usable measurement for a conducting liner, a residue or a compound's join."], "members": [{"member": "Cu(001) | Al-terminated NiAl(001)", "note": "5:4 cells of Cu:NiAl, with their closest rows 27° apart and strains of up to 0.7%.", "r²SCAN": 0.616, "PBEsol": 0.586, "LAK": 0.64}, {"member": "Cu(001) | Ni-terminated NiAl(001)", "note": "5:4 cells of Cu:NiAl, with their closest rows 27° apart and strains of up to 0.7%. Other forms, in r²SCAN: 0.626 (0.03 J/m² higher).", "r²SCAN": 0.694, "PBEsol": 0.684, "LAK": 0.707}, {"member": "Cu(111) | NiAl(110)", "note": "20:9 cells of Cu:NiAl, with their closest rows 14° apart and strains of up to 2.0%.", "r²SCAN": 0.364, "PBEsol": 0.358, "LAK": 0.374}, {"member": "Cu(111) | NiAl(110), in a second orientation", "note": "16:8 cells of Cu:NiAl, with their closest rows 10° apart and strains of up to 2.6%.", "r²SCAN": 0.405, "PBEsol": 0.397, "LAK": 0.417}], "agreement": {"margin": 0.02, "all methods": {"on_each_member's_sign": {"agree": 4, "disagree": 0}, "on_each_pair's_order": {"agree": 6, "disagree": 0}}, "PBEsol against r²SCAN": {"on_each_member's_sign": {"agree": 4, "disagree": 0}, "on_each_pair's_order": {"agree": 6, "disagree": 0}, "mean_difference": -0.0135, "mean_absolute_difference_as_percent_of_the_mean_size": 2.6, "mean_absolute_difference_in_changes_between_members_as_percent_of_their_mean_size": 6.2}, "LAK against r²SCAN": {"on_each_member's_sign": {"agree": 4, "disagree": 0}, "on_each_pair's_order": {"agree": 6, "disagree": 0}, "mean_difference": 0.0147, "mean_absolute_difference_as_percent_of_the_mean_size": 2.8, "mean_absolute_difference_in_changes_between_members_as_percent_of_their_mean_size": 3.6}}}, {"quantity": "the work of adhesion (the least, where several interfaces were parted), in J/m²", "methods_and_checks": ["Plane-wave DFT, at 0 K, with the other methods as single points. Works of adhesion missed our lab check, on 12 similar pairs, nearly all with Cu. Clean cells at 0 K differed from the measurements, most of which were made hot, by 99% of their size on average (10 too high)."], "members": [{"member": "Cu(001) | Al-terminated NiAl(001)", "note": "5:4 cells of Cu:NiAl, with their closest rows 27° apart and strains of up to 0.7%.", "r²SCAN": 2.87, "PBEsol": 3.03, "RPBE": 2.29}, {"member": "Cu(001) | Ni-terminated NiAl(001)", "note": "5:4 cells of Cu:NiAl, with their closest rows 27° apart and strains of up to 0.7%.", "r²SCAN": 2.96, "PBEsol": 3.11, "RPBE": 2.15}, {"member": "Cu(111) | NiAl(110)", "note": "20:9 cells of Cu:NiAl, with their closest rows 14° apart and strains of up to 2.0%.", "r²SCAN": 2.78, "PBEsol": 2.93, "RPBE": 2.12}, {"member": "Cu(111) | NiAl(110), in a second orientation", "note": "16:8 cells of Cu:NiAl, with their closest rows 10° apart and strains of up to 2.6%.", "r²SCAN": 2.75, "PBEsol": 2.9, "RPBE": 2.09}], "agreement": {"margin": 0.05, "all methods": {"on_each_member's_sign": {"agree": 4, "disagree": 0}, "on_each_pair's_order": {"agree": 3, "disagree": 1, "too_close_to_tell": 2}}, "PBEsol against r²SCAN": {"on_each_member's_sign": {"agree": 4, "disagree": 0}, "on_each_pair's_order": {"agree": 5, "disagree": 0, "too_close_to_tell": 1}, "mean_difference": 0.152, "mean_absolute_difference_as_percent_of_the_mean_size": 5.4, "mean_absolute_difference_in_changes_between_members_as_percent_of_their_mean_size": 4.2}, "RPBE against r²SCAN": {"on_each_member's_sign": {"agree": 4, "disagree": 0}, "on_each_pair's_order": {"agree": 3, "disagree": 1, "too_close_to_tell": 2}, "mean_difference": -0.677, "mean_absolute_difference_as_percent_of_the_mean_size": 23.9, "mean_absolute_difference_in_changes_between_members_as_percent_of_their_mean_size": 95.8}}}]}